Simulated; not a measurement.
{"formula": "SrLa5Zn4", "space_group": "P4/mmm", "property": "magnetic ground state among collinear orders", "method": {"name": "r²SCAN", "program": "dft", "known_error": "On metals with no moment on V to Ni or in an f shell in our tests, it told rightly whether a magnet has a net moment or is an antiferromagnet in 4 of 7, gave moments to 7 of 18 that have no magnetic order, and made weak magnets' moments several times too large. Its competing phases and elements may have used any of our builds. Put on one zero, their energies agreed within 0.13 meV per atom in nine of ten, but about one magnetic run in fifty ended in another state."}, "notes": ["The moments are spins alone, and a site's is that within a sphere whose radius is about 0.4 of its atom's shortest bond.", "A label such as La1 counts that element's sites, in the structure's order.", "The polarisation is averaged over about 0.1 eV.", "r²SCAN can give a metal moments that are too large, or that the real one lacks, and can choose the wrong order."], "caution": "Some of these results are doubtful; see the notes after them.", "values": {"magnetic_order": "ferrimagnetic", "kind_of_order_is_decided_in_this_method": true, "net_moment_μB_per_formula_unit": 0.13, "magnetisation_T": 0.005, "site_moments_μB": {"La1": 0.05, "La2": [0.19, -0.19], "La3": [0.06, -0.06]}, "spin_polarisation_at_fermi_level_percent": 3, "list_of_orders": [{"order": "the ground state's order (spins opposed in all of the La2–La2 pairs at 6.56 Å and all at 14.46 Å)", "energy_meV_per_magnetic_atom": -17.7}, {"order": "parallel spins (0.1 μB on La)", "energy_meV_per_magnetic_atom": 0}, {"order": "spins opposed in none of the La2–La2 pairs at 6.56 Å and all at 14.46 Å", "energy_meV_per_magnetic_atom": 2.5}, {"order": "no moments", "energy_meV_per_magnetic_atom": 31}]}, "structure": {"cell": {"a": 3.807, "c": 21.016}, "sites": [["Sr", "1a", 0, 0, 0], ["La", "1d", 0.5, 0.5, 0.5], ["La", "2h", 0.5, 0.5, 0.156], ["La", "2h", 0.5, 0.5, 0.3238], ["Zn", "2g", 0, 0, 0.2367], ["Zn", "2g", 0, 0, 0.4112]], "relaxed_in": "r²SCAN", "starting_structure": "a calculated one from the Alexandria database"}, "ground_state": {"method": "r²SCAN", "program": "dft", "energy_above_hull_meV_per_atom": 30}, "notes_on_the_results": {"notes": ["By their coarse meshes of k-points, the list's energies can be several meV off.", "Spins are parallel out to 5.38 Å, and opposed in all of the La2–La2 pairs at 6.56 Å and in all at 7.58 Å.", "This is the lowest state found from 11 collinear starts. The list's distances and energies, per magnetic atom, are from rougher runs with fewer k-points, on the structure relaxed from parallel spins. With the full k-points, and relaxed only where that promised a gain, this state lies 16.8 meV per magnetic atom below parallel spins. Relaxing this order promised next to no gain, so its structure is the one to which the parallel start relaxed. The atoms that count as magnetic here are 2/5 of the La."]}}